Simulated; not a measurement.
{"series": "The cleavage of A7 crystals on (1 0 -1 1)", "what_changes": "the crystal", "about": "These values are gathered from the members' own records, and the series may have further members that aren't given here. A pair of members is compared in the methods that have both. The methods disagree on it if two put it in opposite orders, each by more than any stated margin, and it's otherwise too close to tell if one is within that margin. Signs are counted likewise. A percentage is null where the mean size is within the margin. Agreement between methods doesn't show that they're right.", "quantities": [{"quantity": "the lowest relaxed work of separation, in J/m²", "methods_and_checks": ["The work of separation is the energy to part the crystal at a cut, per unit area, and so is the sum of the two new faces' energies. The rigid one moves the two sides apart with no atom relaxed, and the traction is its slope with the opening. r²SCAN relaxed a member in VASP 6.6.1 (a patched build), and any other functional is a single point on its structures, strained to its own lattice but for HSE06 and r²SCAN+rVV10. The main method missed its check against published measurements, most of them taken from abstracts or at second hand: Griffith's toughness was off by 64% (1.3 MPa√m) at the median of 12 measured planes of metallic crystals, and too low in 9, as plastic flow adds to the real one, and the order was right in 60% of the pairs whose measurements differ by over 30%. The plane of lowest toughness was one that is seen to cleave most readily in 36 of 47 crystals."], "members": [{"member": "Sb", "note": "The narrow slab's relaxation reaches its held middle, whose bonds changed by up to 6.5% and whose forces reach 0.6 eV/Å. So a thicker slab may give a lower work. ", "r2SCAN": 0.722, "PBEsol": 0.868, "RPBE": 0.353, "r2SCAN+rVV10": 1.069}, {"member": "Bi", "note": "The narrow slab's relaxation reaches its held middle, whose bonds changed by up to 4.8% and whose forces reach 0.4 eV/Å. So a thicker slab may give a lower work. The wider slab's relaxation reaches its held middle, whose bonds changed by up to 8.4% and whose forces reach 0.2 eV/Å. So a thicker slab may give a lower work. ", "r2SCAN": 0.895, "PBEsol": 0.868, "RPBE": 0.542, "r2SCAN+rVV10": 1.196}], "agreement": {"margin": 0.03, "all methods": {"on_each_member's_sign": {"agree": 2, "disagree": 0}, "on_each_pair's_order": {"agree": 0, "disagree": 0, "too_close_to_tell": 1}}, "PBEsol against r2SCAN": {"on_each_member's_sign": {"agree": 2, "disagree": 0}, "on_each_pair's_order": {"agree": 0, "disagree": 0, "too_close_to_tell": 1}, "mean_difference": 0.0595, "mean_absolute_difference_as_percent_of_the_mean_size": 10.7, "mean_absolute_difference_in_changes_between_members_as_percent_of_their_mean_size": 100.0}, "RPBE against r2SCAN": {"on_each_member's_sign": {"agree": 2, "disagree": 0}, "on_each_pair's_order": {"agree": 1, "disagree": 0}, "mean_difference": -0.361, "mean_absolute_difference_as_percent_of_the_mean_size": 44.7, "mean_absolute_difference_in_changes_between_members_as_percent_of_their_mean_size": 9.2}, "r2SCAN+rVV10 against r2SCAN": {"on_each_member's_sign": {"agree": 2, "disagree": 0}, "on_each_pair's_order": {"agree": 1, "disagree": 0}, "mean_difference": 0.324, "mean_absolute_difference_as_percent_of_the_mean_size": 40.1, "mean_absolute_difference_in_changes_between_members_as_percent_of_their_mean_size": 26.6}}}, {"quantity": "the rigid work of separation, in J/m²", "methods_and_checks": ["The work of separation is the energy to part the crystal at a cut, per unit area, and so is the sum of the two new faces' energies. The rigid one moves the two sides apart with no atom relaxed, and the traction is its slope with the opening. r²SCAN relaxed a member in VASP 6.6.1 (a patched build), and any other functional is a single point on its structures, strained to its own lattice but for HSE06 and r²SCAN+rVV10. The main method missed its check against published measurements, most of them taken from abstracts or at second hand: Griffith's toughness was off by 64% (1.3 MPa√m) at the median of 12 measured planes of metallic crystals, and too low in 9, as plastic flow adds to the real one, and the order was right in 60% of the pairs whose measurements differ by over 30%. The plane of lowest toughness was one that is seen to cleave most readily in 36 of 47 crystals."], "members": [{"member": "Sb", "note": "The narrow slab's relaxation reaches its held middle, whose bonds changed by up to 6.5% and whose forces reach 0.6 eV/Å. So a thicker slab may give a lower work. ", "r2SCAN": 1.224, "PBEsol": 1.28, "RPBE": 0.944, "r2SCAN+rVV10": 1.514}, {"member": "Bi", "note": "The narrow slab's relaxation reaches its held middle, whose bonds changed by up to 4.8% and whose forces reach 0.4 eV/Å. So a thicker slab may give a lower work. The wider slab's relaxation reaches its held middle, whose bonds changed by up to 8.4% and whose forces reach 0.2 eV/Å. So a thicker slab may give a lower work. ", "r2SCAN": 1.224, "PBEsol": 1.217, "RPBE": 0.902, "r2SCAN+rVV10": 1.489}], "agreement": {"margin": 0.03, "all methods": {"on_each_member's_sign": {"agree": 2, "disagree": 0}, "on_each_pair's_order": {"agree": 0, "disagree": 0, "too_close_to_tell": 1}}, "PBEsol against r2SCAN": {"on_each_member's_sign": {"agree": 2, "disagree": 0}, "on_each_pair's_order": {"agree": 0, "disagree": 0, "too_close_to_tell": 1}, "mean_difference": 0.0245, "mean_absolute_difference_as_percent_of_the_mean_size": 2.6, "mean_absolute_difference_in_changes_between_members_as_percent_of_their_mean_size": null}, "RPBE against r2SCAN": {"on_each_member's_sign": {"agree": 2, "disagree": 0}, "on_each_pair's_order": {"agree": 0, "disagree": 0, "too_close_to_tell": 1}, "mean_difference": -0.301, "mean_absolute_difference_as_percent_of_the_mean_size": 24.6, "mean_absolute_difference_in_changes_between_members_as_percent_of_their_mean_size": null}, "r2SCAN+rVV10 against r2SCAN": {"on_each_member's_sign": {"agree": 2, "disagree": 0}, "on_each_pair's_order": {"agree": 0, "disagree": 0, "too_close_to_tell": 1}, "mean_difference": 0.278, "mean_absolute_difference_as_percent_of_the_mean_size": 22.7, "mean_absolute_difference_in_changes_between_members_as_percent_of_their_mean_size": null}}}, {"quantity": "the peak of the rigid traction, in GPa", "methods_and_checks": ["The work of separation is the energy to part the crystal at a cut, per unit area, and so is the sum of the two new faces' energies. The rigid one moves the two sides apart with no atom relaxed, and the traction is its slope with the opening. r²SCAN relaxed a member in VASP 6.6.1 (a patched build), and any other functional is a single point on its structures, strained to its own lattice but for HSE06 and r²SCAN+rVV10. The main method missed its check against published measurements, most of them taken from abstracts or at second hand: Griffith's toughness was off by 64% (1.3 MPa√m) at the median of 12 measured planes of metallic crystals, and too low in 9, as plastic flow adds to the real one, and the order was right in 60% of the pairs whose measurements differ by over 30%. The plane of lowest toughness was one that is seen to cleave most readily in 36 of 47 crystals."], "members": [{"member": "Sb", "note": "The narrow slab's relaxation reaches its held middle, whose bonds changed by up to 6.5% and whose forces reach 0.6 eV/Å. So a thicker slab may give a lower work. ", "r2SCAN": 7.53, "PBEsol": 8.31, "RPBE": 5.77, "r2SCAN+rVV10": 8.26}, {"member": "Bi", "note": "The narrow slab's relaxation reaches its held middle, whose bonds changed by up to 4.8% and whose forces reach 0.4 eV/Å. So a thicker slab may give a lower work. The wider slab's relaxation reaches its held middle, whose bonds changed by up to 8.4% and whose forces reach 0.2 eV/Å. So a thicker slab may give a lower work. ", "r2SCAN": 6.81, "PBEsol": 7.14, "RPBE": 5.28, "r2SCAN+rVV10": 7.51}], "agreement": {"margin": 0.3, "all methods": {"on_each_member's_sign": {"agree": 2, "disagree": 0}, "on_each_pair's_order": {"agree": 1, "disagree": 0}}, "PBEsol against r2SCAN": {"on_each_member's_sign": {"agree": 2, "disagree": 0}, "on_each_pair's_order": {"agree": 1, "disagree": 0}, "mean_difference": 0.555, "mean_absolute_difference_as_percent_of_the_mean_size": 7.7, "mean_absolute_difference_in_changes_between_members_as_percent_of_their_mean_size": 62.5}, "RPBE against r2SCAN": {"on_each_member's_sign": {"agree": 2, "disagree": 0}, "on_each_pair's_order": {"agree": 1, "disagree": 0}, "mean_difference": -1.65, "mean_absolute_difference_as_percent_of_the_mean_size": 22.9, "mean_absolute_difference_in_changes_between_members_as_percent_of_their_mean_size": 31.9}, "r2SCAN+rVV10 against r2SCAN": {"on_each_member's_sign": {"agree": 2, "disagree": 0}, "on_each_pair's_order": {"agree": 1, "disagree": 0}, "mean_difference": 0.715, "mean_absolute_difference_as_percent_of_the_mean_size": 10.0, "mean_absolute_difference_in_changes_between_members_as_percent_of_their_mean_size": 4.2}}}, {"quantity": "Griffith's toughness at its least, in MPa√m", "methods_and_checks": ["The work of separation is the energy to part the crystal at a cut, per unit area, and so is the sum of the two new faces' energies. The rigid one moves the two sides apart with no atom relaxed, and the traction is its slope with the opening. r²SCAN relaxed a member in VASP 6.6.1 (a patched build), and any other functional is a single point on its structures, strained to its own lattice but for HSE06 and r²SCAN+rVV10. The main method missed its check against published measurements, most of them taken from abstracts or at second hand: Griffith's toughness was off by 64% (1.3 MPa√m) at the median of 12 measured planes of metallic crystals, and too low in 9, as plastic flow adds to the real one, and the order was right in 60% of the pairs whose measurements differ by over 30%. The plane of lowest toughness was one that is seen to cleave most readily in 36 of 47 crystals."], "members": [{"member": "Sb", "note": "The narrow slab's relaxation reaches its held middle, whose bonds changed by up to 6.5% and whose forces reach 0.6 eV/Å. So a thicker slab may give a lower work. ", "r2SCAN": 0.21}, {"member": "Bi", "note": "The narrow slab's relaxation reaches its held middle, whose bonds changed by up to 4.8% and whose forces reach 0.4 eV/Å. So a thicker slab may give a lower work. The wider slab's relaxation reaches its held middle, whose bonds changed by up to 8.4% and whose forces reach 0.2 eV/Å. So a thicker slab may give a lower work. ", "r2SCAN": 0.177}]}]}